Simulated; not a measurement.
{"property": "core-level binding energies and their shifts (XPS)", "surface": "α-cristobalite SiO₂(101) with 4.9 single silanols per nm²", "species": "HNEtMe (ethylmethylamine), adsorbed whole. No atom of it is within bonding distance of the surface. It donates 1 hydrogen bond and accepts 1 hydrogen bond.", "structure_from": "r²SCAN+rVV10 in our DFT code relaxed it, after a search with a learned potential. It's the lowest structure found in which the adsorbate stays whole, but the search also met a lower product of a reaction. In that functional it lies at -0.99 eV from the clean slab and the free adsorbate.", "series": ["Core levels after adsorption of the secondary amines on α-cristobalite SiO₂(101) with 4.9 single silanols per nm², changing the alkyl groups", "Core levels after adsorption of HNEtMe on hydroxylated crystalline oxides, changing the oxide", "Core levels after adsorption of HNEtMe on hydroxylated SiO₂, changing its form and face", "Core levels after adsorption of HNEtMe on the metals, nitrides and oxides that meet in selective deposition, changing the surface"], "slab": "The slab was cut from the bulk crystal, with two sheets of tetrahedra. Its lowest layers are held at the bulk's places, and their cut bonds are capped with H. Its top was annealed with the learned potential PET-MAD-S 1.6, and r²SCAN+rVV10 then chose among several forms. Here its cell has 64 O, 32 Si, 25 H, 3 C and N in all, on 1.63 nm², which makes 0.61 of the added species per nm².", "definition": "A binding energy is the energy that takes one electron out of that atom's core shell, with the other electrons relaxed and the nuclei held, as in the main line of an X-ray photoelectron spectrum (XPS). It counts from the clean face's vacuum level, with the substrate's own lines held where they are on the clean face, as spectra are aligned in practice. A measured spectrum counts from the sample's Fermi level, and so lies several eV lower, so it's the distances between the lines here, the substrate's included, that compare with one. A shift is this line less the other, so that a positive one is a higher binding energy. Its initial-state part is the change in the depth of the shell's Kohn–Sham level without a hole, and its final-state part is the rest, which is negative where the hole is better screened. Satellites, multiplets and vibrations are left out.", "method": "Plane-wave PAW DFT in VASP 6.6.1, in r²SCAN, HSE06 and PBEsol, all on that one structure, with a cutoff of 450 eV, real-space projectors, Gaussian smearing of 0.05 eV, the Γ point, and the Coulomb kernel cut off across the vacuum. The PAW files are O, Si_GW, H, C and N_GW. Each energy is the difference of two self-consistent total energies, with and without the hole (ΔSCF). The hole is spherical and has no spin, and the rest of the core is frozen. The runs have no spin. The electron leaves the slab. Our own classical correction turns the thin slab, with a hole in every cell, into a thick solid with one hole. It treats the hole as a charge in a layered dielectric (after Komsa and Pasquarello, Phys. Rev. Lett. 110, 095505, 2013), whose permittivity is the slab's own answer to a field in r²SCAN. With a hole the bands' fillings are held, with few or no empty bands, so VASP's warnings of too few bands and of their order are expected. The energy is minimised until a step gains under 3 meV, or for at most 16 steps (twice, if those still gain over 30), in PBEsol from the ground state's orbitals, and then in each other functional from the last one's. That aims at the state which grows out of the ground state, though where the hole pulls an empty level down, electrons can drift into it. Charges are Bader's, from critic2, and count the hole's own. They're only a rough guide to a shift, since a hole makes its atom's basin swell, and the border between two atoms of one element moves easily. So a species' gain of Bader electrons overstates what the hole draws from the slab, most of all where its atom is bonded to the surface. A bond here is a distance within about 0.4 Å of the sum of two covalent radii.", "scale": "The calculation gives only differences, so each functional is made to match one measured line of each element, which no shift depends on: N 1s at 405.52 eV in NH3 gas (as given by Jana and Herbert, 2023); C 1s at 290.84 eV in CH4 gas (as given by Wang and Chong, 2025); O 1s at 539.9 eV in H2O gas (as given by Ozaki et al., 2016); Si 2p3/2 at 107.1 eV in SiH4 gas (our estimate from the 107.3 eV that Ozaki et al., 2016 give for Si 2p, which we take for the doublet's centre).", "known_errors": "Our lab check was on OH, water and small molecules on oxides, half of them on TiO₂. r²SCAN missed 14 measured shifts between two lines of one element in one sample by 0.30 eV on average, or 11% of their mean size (HSE06 by 0.31 eV and PBEsol by 0.29 eV), and by 1.1 at most, and had the right sign in 14 of the 14 of 0.2 eV or more. It missed 4 distances between lines of unlike elements by 0.34 eV on average, or 0.16% (HSE06 by 0.26 eV and PBEsol by 0.53 eV), and by 0.5 at most. That met our own marks. It had no case like this one, with such a species on this sort of substrate, so these values' errors may be larger. On the molecules by which we chose the PAW files, r²SCAN's shifts differed on average from those of all-electron PySCF, whose whole core relaxes, by 0.04 eV for N (1%; 8 molecules; 0.02 eV in the final-state part alone), 0.05 eV for C (1%; 10 molecules; 0.03 eV in the final-state part alone), 0.03 eV for O (2%; 8 molecules; 0.05 eV in the final-state part alone) and 0.18 eV for Si (7%; 6 molecules; 0.11 eV in the final-state part alone). In tests on a few insulators and semiconductors, a line moved by 0.03 eV on average and 0.16 at most with the holes twice as far apart, at the same coverage (21 holes, in PBEsol); by 0.03 eV on average and 0.10 at most with a thicker slab (9 holes, in PBEsol); by 0.01 eV on average and 0.08 at most with a finer k-mesh (15 holes, in PBEsol); by 0.03 eV on average and 0.13 at most with a cutoff of 600 eV and exact projectors (9 holes, in r²SCAN). Between our thin slabs of one compound, the distance of the substrate's own lines from each other varies by up to about 0.4 eV (0.7 in SrTiO₃). No shift of a surface species from a free molecule was checked against measurements, and such a one also has the error of the face's vacuum level. The lines are for this coverage, and include the field of the species in the other cells. In three PBEsol tests outside metals, a quarter of the coverage moved a line by 0.14 to 0.37 eV, or 14 to 27% of the species' change to the vacuum level. A line also depends on its structure: bonds 0.02 Å shorter moved one molecule's Hf 4f by 0.22 eV.", "substrate": {"about": "Its own lines are of a hole on one atom near the clean slab's middle, which is only 4 Å under its outermost atoms, moved by their initial-state shifts to the mean of that element's atoms there.", "binding_energy_eV": {"Si 2p3/2": {"r²SCAN": 108.64, "HSE06": 108.69, "PBEsol": 108.4}, "O 1s": {"r²SCAN": 537.97, "HSE06": 537.95, "PBEsol": 537.94}}, "electronic_permittivity_in_the_slab's_middle_in_r²SCAN": 2.2, "change_of_the_vacuum_level_from_the_clean_face's_in_r²SCAN_eV": -0.51}, "lines": [{"line": "N 1s", "atom": "N1", "which_is": "N in HNEtMe (which has no bond to the surface), bonded to H and 2 C", "atoms_like_it_with_itself": 1, "bond_lengths_ang": {"H": [1.02], "C": [1.47, 1.47]}, "hydrogen_bonds": ["accepted from O, 1.43 Å from the H", "donated to O, 2.26 Å from the H"], "height_over_the_clean_face's_outermost_heavy_atom_ang": 1.6, "binding_energy_eV": {"r²SCAN": 405.43, "HSE06": 405.48, "PBEsol": 405.5}, "shifts": [{"from": "free HNEtMe's N bonded to H and 2 C", "eV": {"r²SCAN": 0.79, "HSE06": 0.83, "PBEsol": 0.76}, "initial-state_part_in_r²SCAN_eV": 1.73, "final-state_part_in_r²SCAN_eV": -0.94}], "in_r²SCAN": {"bader_charge_without_and_with_the_hole_e": [-1.16, -1.16], "species'_gain_of_bader_electrons_with_the_hole": 0.15, "correction_for_the_hole's_images_already_included_eV": 2.25}}, {"line": "C 1s", "atom": "C2", "which_is": "C in HNEtMe (which has no bond to the surface), bonded to 2 H, N and C", "atoms_like_it_with_itself": 1, "bond_lengths_ang": {"H": [1.09, 1.1], "N": [1.47], "C": [1.51]}, "height_over_the_clean_face's_outermost_heavy_atom_ang": 2.2, "binding_energy_eV": {"r²SCAN": 291.63, "HSE06": 291.66, "PBEsol": 291.62}, "shifts": [{"from": "free HNEtMe's C bonded to 2 H, N and C", "eV": {"r²SCAN": 0.31, "HSE06": 0.31, "PBEsol": 0.26}, "initial-state_part_in_r²SCAN_eV": 0.99, "final-state_part_in_r²SCAN_eV": -0.68}], "in_r²SCAN": {"bader_charge_without_and_with_the_hole_e": [0.35, -0.74], "species'_gain_of_bader_electrons_with_the_hole": 0.08, "correction_for_the_hole's_images_already_included_eV": 2.28}}, {"line": "C 1s", "atom": "C3", "which_is": "C in HNEtMe (which has no bond to the surface), bonded to 3 H and N", "atoms_like_it_with_itself": 1, "bond_lengths_ang": {"H": [1.09, 1.09, 1.09], "N": [1.47]}, "height_over_the_clean_face's_outermost_heavy_atom_ang": 2.6, "binding_energy_eV": {"r²SCAN": 291.68, "HSE06": 291.7, "PBEsol": 291.64}, "shifts": [{"from": "free HNEtMe's C bonded to 3 H and N", "eV": {"r²SCAN": 0.37, "HSE06": 0.37, "PBEsol": 0.32}, "initial-state_part_in_r²SCAN_eV": 1.02, "final-state_part_in_r²SCAN_eV": -0.65}], "in_r²SCAN": {"bader_charge_without_and_with_the_hole_e": [0.35, -0.79], "species'_gain_of_bader_electrons_with_the_hole": 0.08, "correction_for_the_hole's_images_already_included_eV": 2.32}}, {"line": "C 1s", "atom": "C4", "which_is": "C in HNEtMe (which has no bond to the surface), bonded to 3 H and C", "atoms_like_it_with_itself": 1, "bond_lengths_ang": {"H": [1.09, 1.09, 1.09], "C": [1.51]}, "height_over_the_clean_face's_outermost_heavy_atom_ang": 1.2, "binding_energy_eV": {"r²SCAN": 290.35, "HSE06": 290.35, "PBEsol": 290.32}, "shifts": [{"from": "free HNEtMe's C bonded to 3 H and C", "eV": {"r²SCAN": -0.24, "HSE06": -0.24, "PBEsol": -0.3}, "initial-state_part_in_r²SCAN_eV": 0.55, "final-state_part_in_r²SCAN_eV": -0.79}], "in_r²SCAN": {"bader_charge_without_and_with_the_hole_e": [0.01, -1.12], "species'_gain_of_bader_electrons_with_the_hole": 0.06, "correction_for_the_hole's_images_already_included_eV": 2.21}}], "agreement_of_the_functionals": {"shifts_whose_sign_they_agree_on": 4, "shifts_whose_sign_they_disagree_on": 0, "their_mean_span": "0.06 eV, or 14% of the shifts' mean size"}, "structure": {"about": "In Å, with z along the outward normal. The atoms with lines are numbered, and the rest of the species and the slab's nearest atoms follow.", "cell_ang": [[12.857, 0.0, 0.0], [-2.052, 12.692, 0.0], [0.0, 0.0, 22.0]], "atoms": ["N1 0.00 0.00 0.00", "C2 0.85 1.05 0.58", "C3 -0.86 -0.64 1.00", "C4 1.95 1.46 -0.38", "H 2.50 2.31 0.01", "H 1.54 1.74 -1.35", "H 2.66 0.64 -0.53", "H 1.28 0.70 1.53", "H 0.20 1.90 0.81", "H 0.59 -0.71 -0.44", "H -1.56 0.10 1.39", "H -1.42 -1.45 0.53", "H -0.28 -1.04 1.84", "H -0.89 0.60 -0.95", "O 2.15 -1.96 -1.49", "H -1.76 -1.29 -1.87", "O -1.68 1.03 -1.58", "O -0.15 2.85 -2.89", "O -1.50 -2.22 -1.92", "O 3.58 -0.29 -2.92", "O 2.36 3.06 -3.60", "H 2.01 -2.91 -1.45", "O 0.99 -0.46 -3.33", "O 4.14 4.13 -1.91", "Si 2.33 -1.30 -2.97", "Si 0.88 3.66 -3.84", "Si -1.41 1.82 -2.95", "H 5.05 4.10 -1.59", "Si 3.91 3.43 -3.37"]}, "run_times": ["the ground state of a slab in VASP, in PBEsol and then r²SCAN and then HSE06, with its answer to a field (125 atoms): 949 s on 16 vCPUs (Intel Xeon).", "a core hole of a slab in VASP, in PBEsol and then r²SCAN and then HSE06, 4 runs (125 atoms): 586 to 729 s each on 16 vCPUs (AMD EPYC, Intel Xeon)."]}